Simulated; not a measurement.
{"formula": "Se2F", "space_group": "P1", "property": "Bader charges", "method": {"name": "r²SCAN+rVV10, with Bader's analysis of the density", "program": "our DFT code", "known_error": "In our tests on over 100 crystals, our DFT code's and VASP's mean charges of an element differed by 0.01 e in the median, and by about 0.3 e at most, in perchlorates, where our DFT code's match a calculation with all the electrons."}, "notes": ["Sites are numbered by element in the order of the structure's list, and are given only where an element's atoms differ by 0.05 e or more.", "A Bader charge is not an oxidation state: in a salt it's usually smaller, and in an alloy it also counts how the atoms share the space.", "Our own script averages the atoms' charges, and gives any maximum of the density on a bond between two like atoms of a non-metal or metalloid to those atoms.", "The remaining notes are on the crystal's structure and ground state.", "The gap in r²SCAN+rVV10 is typically 20 to 30% too narrow, by our tests."], "caution": "The crystal's structure or ground state is in some doubt; see the notes after the results.", "values": {"mean_charges_e": {"Se": 0.34, "F": -0.69}, "charges_of_unlike_sites_e": {"Se1": 1.01, "Se2": 0.11, "Se3": 0.17, "Se4": 0.09}, "mean_basin_volumes_Å3": {"Se": 25.5, "F": 15.3}}, "structure": {"cell": {"a": 4.724, "b": 6.203, "c": 5.587, "alpha": 113.95, "beta": 113.12, "gamma": 93.83}, "sites": [["Se", "1a", 0, 0, 0], ["Se", "1a", 0.1832, 0.653, 0.7511], ["Se", "1a", 0.7078, 0.4829, 0.326], ["Se", "1a", 0.464, 0.2284, 0.4614], ["F", "1a", 0.1498, 0.1831, 0.8524], ["F", "1a", 0.8981, 0.8356, 0.1921]], "relaxed_in": "r²SCAN+rVV10", "starting_structure": "a calculated one from the Alexandria database"}, "ground_state": {"method": "r²SCAN+rVV10", "program": "our DFT code", "energy_above_hull_meV_per_atom": 96, "magnetic_order": "none"}, "notes_on_the_results": {"notes": ["The remaining notes are on the crystal's structure and ground state.", "The crystal's relaxation moved far from the starting structure."]}, "run_times": {"this_property": ["Our DFT code, r²SCAN+rVV10 single point with Bader charges (6 atoms, 294 k-points): 12 s on 16 vCPUs (Intel Xeon)."]}}